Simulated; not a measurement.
{"formula": "TeO2", "space_group": "P2_12_12_1", "property": "Seebeck coefficient against doping and temperature", "of": {"carriers": "holes"}, "method": {"name": "Boltzmann equation at a constant relaxation time, on HSE06's bands with spin–orbit coupling, as our own script fitted them to its levels and r²SCAN's", "program": "The DFT code and BoltzTraP2 26.3.1", "known_error": "In our only tests with gaps over 1 eV in r²SCAN, on three oxides and TiCoSb, whose gaps reach 2.2 eV, it fell short of all 14 measured coefficients, typically by a third. Our checks add no k-points between the lines that a note describes, so a value can occasionally be off by several times what they show, above all where many bands cross near an edge, as in a supercell."}, "notes": ["Each mass is that of one parabolic band with as many holes and the same conductivity or Seebeck coefficient.", "The values without an axis are for grains of all orientations side by side.", "While one sign of carrier conducts, the coefficient depends on how the relaxation time changes with energy, and not on its length. The second set of values has scattering in proportion to the density of states, which in doped crystals missed measurements by more, nearly always falling short, and sometimes had the wrong sign.", "Doping only moves the Fermi level in the static crystal's bands, which is crude at 10²¹ per cm³. Phonon drag and polarons are left out, and whether the crystal can be so doped or so heated isn't calculated.", "The remaining notes are on the crystal's structure and ground state.", "The gap in r²SCAN is typically 20 to 30% too narrow, by our tests.", "With spin–orbit coupling a gap in r²SCAN is usually too narrow, so it needn't be nearer the real one than the gap without."], "caution": "Some of these results are doubtful; see the notes after them.", "structure": {"cell": {"a": 4.433, "b": 4.882, "c": 8.785}, "sites": [["Te", "4a", 0.1184, 0.0321, 0.3975], ["O", "4a", 0.1712, 0.2464, 0.2246], ["O", "4a", 0.2252, 0.3572, 0.5397]], "relaxed_in": "r²SCAN", "starting_structure": "a measured one from the Crystallography Open Database"}, "values": {"net_doping_per_cm3": [1e+18, 1e+19, 1e+20, 1e+21], "seebeck_coefficient_microvolt_per_K": {"300 K": [686, 487, 290, 107], "600 K": [757, 559, 361, 167], "900 K": [795, 596, 398, 202]}, "seebeck_coefficient_with_scattering_by_density_of_states_microvolt_per_K": {"300 K": [665, 467, 270, 88], "600 K": [730, 532, 334, 140], "900 K": [764, 565, 367, 170]}, "seebeck_coefficient_by_axis_microvolt_per_K": {"a": {"300 K": [692, 494, 296, 108], "600 K": [758, 559, 361, 165], "900 K": [791, 593, 394, 196]}, "b": {"300 K": [680, 482, 284, 105], "600 K": [758, 559, 362, 172], "900 K": [802, 603, 405, 210]}, "c": {"300 K": [687, 488, 291, 108], "600 K": [756, 558, 360, 165], "900 K": [792, 593, 395, 197]}}, "conductivity_over_relaxation_time_1e18_per_ohm_m_s": {"300 K": [0.0084, 0.084, 0.84, 9.0], "600 K": [0.0088, 0.088, 0.88, 9.0], "900 K": [0.0087, 0.087, 0.87, 8.6]}, "conductivity_over_relaxation_time_by_axis_1e18_per_ohm_m_s": {"a": {"300 K": [0.0042, 0.042, 0.43, 4.8], "600 K": [0.0046, 0.046, 0.47, 4.8], "900 K": [0.0045, 0.045, 0.45, 4.5]}, "b": {"300 K": [0.0084, 0.084, 0.85, 8.6], "600 K": [0.0086, 0.086, 0.87, 8.8], "900 K": [0.0086, 0.086, 0.87, 8.7]}, "c": {"300 K": [0.012, 0.12, 1.3, 14], "600 K": [0.013, 0.13, 1.3, 13], "900 K": [0.013, 0.13, 1.3, 13]}}, "fermi_level_below_the_valence_band_top_eV": {"300 K": [-0.14, -0.08, -0.02, 0.08], "600 K": [-0.33, -0.21, -0.09, 0.06], "900 K": [-0.54, -0.36, -0.18, 0.02]}, "conductivity_mass_in_electron_masses": {"300 K": [3.4, 3.4, 3.3, 3.1], "600 K": [3.2, 3.2, 3.2, 3.1], "900 K": [3.3, 3.3, 3.3, 3.3]}, "seebeck_mass_in_electron_masses": {"300 K": [4.4, 4.4, 4.3, 3.9], "600 K": [3.9, 3.8, 3.8, 3.6], "900 K": [3.4, 3.4, 3.4, 3.2]}, "highest_power_factor_over_relaxation_time_1e10_W_per_m_K2_s": {"300 K": 11, "600 K": 25, "900 K": 35}, "doping_at_that_power_factor_per_cm3": {"300 K": 6e+20, "600 K": 1e+21, "900 K": 1e+21}, "seebeck_coefficient_at_that_power_factor_microvolt_per_K": {"300 K": 145, "600 K": 167, "900 K": 202}, "gap_of_these_bands_eV": 4.11}, "ground_state": {"method": "r²SCAN", "program": "dft", "energy_above_hull_meV_per_atom": 0, "magnetic_order": "none"}, "notes_on_the_results": {"notes": ["The bands are r²SCAN's, corrected by a fit to HSE06's own levels at 40 k-points. Near the edges the fit misses a point that is left out of it by about 2 meV, on average.", "The bands have a gap of 4.11 eV, against a gap of 3.36 eV in r²SCAN with spin–orbit coupling.", "Within 0.3 eV of their top, the valence bands have maxima at Γ (one valley) and at the zone-boundary point k = (0, 0, 0.5) (one valley, 0.23 eV lower). Here k is in the reciprocal axes of the conventional cell. Valleys with a barrier of under 15 meV between them count as one. Where two bands cross, the interpolation can make the crossing look like a valley.", "The sums count the calculated bands' states within 1.2 eV of the band edges, with BoltzTraP2's limit on the Fermi function's argument (fd._FD_XMAX) set to 60. For the second set, our script finds the mean squared velocity at each energy in bins of 0.005 meV, on up to eight randomly shifted k-meshes.", "BoltzTraP2 interpolated the bands from 738 k-points that symmetry leaves distinct, and misses further points near the edges by about 1 meV. The crystal's lattice planes lie up to 8.8 Å apart, so each k-point near a band edge was put on a line of 12 across the zone, at right angles to those planes. As a check, the sums were repeated with lines of half as many, and with a Fourier series that is smoother from one line to the next, each time with other random shifts. That changes the given tables of Seebeck coefficients and conductivities by 4% or less, with a coefficient's size taken as at least 86 μV/K and at most 500.", "The highest power factor is sought among the dopings of 10¹⁷ to 10²¹ per cm³ that give the coefficient the carriers' own sign, and leave the Fermi level within 0.5 eV of the gap. At 600 and 900 K it is still rising at one of those limits."]}, "run_times": {"this_property": ["r²SCAN+SOC single point with band energies, 10 runs (12 atoms, 48 k-points): from 11 s (bands at 10 k-points) to 96 s (bands at 129 k-points) on 16 vCPUs, summing to 7.3 min.", "r²SCAN+SOC single point with band energies (12 atoms, 48 k-points, bands at 3 k-points): 26 s on 4 vCPUs (AMD EPYC).", "Gaussian-process model of a hybrid's correction to the bands, 3 runs: 2 s each on 4 vCPUs (AMD EPYC), summing to 6 s.", "HSE06+SOC single point with band energies, 2 runs (12 atoms, 24 k-points, light settings): 1.9 min (bands at 12 k-points) and 3.7 min (bands at 18 k-points) on 16 vCPUs (AMD EPYC).", "BoltzTraP2, band interpolation and Boltzmann transport, 3 runs (12 atoms, 16 bands): from 20 s (466 irreducible k-points) to 22 s (738 irreducible k-points) on 4 vCPUs (AMD EPYC), summing to 64 s.", "BoltzTraP2, band interpolation and search for valleys (12 atoms, 16 bands, 228 irreducible k-points): 3 s on 4 vCPUs (AMD EPYC).", "Together these used 3.6 vCPU-hours."]}}